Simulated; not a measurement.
{"formula": "ZrNbP", "space_group": "Pnma", "property": "electron–phonon coupling and superconductivity", "method": {"name": "Harmonic phonons and their coupling to the electrons by linear response in r²SCAN, without spin–orbit coupling, and then the isotropic Eliashberg equations, with an assumed μ* of 0.13, the conventional value (arXiv:cond-mat/9604124), which we take at the phonons' root mean square energy", "program": "dft", "known_error": "In our tests on 39 superconductors it gave 0.3 to 5.5 times the measured transition temperature, and typically 1.3 times, on 20 its λ was typically 1.5 times the value inferred from experiment, and a few metals that hardly superconduct, or don't, got transitions of up to 12 K."}, "notes": ["The mesh of phonons stands for a supercell 13 Å wide. The electrons' smearing of 0.4 eV, with which the phonons were calculated, can hide a weak charge-density wave. For the sums over the Fermi surface, the phonons and their coupling were interpolated onto a much denser mesh.", "With an eighth of the points on the mesh for the Fermi surface, λ comes out within 1%, and the transition within 0.1 K. The full mesh's density of states is within 3% of the converged one. The phonons' own mesh wasn't refined. At q = (0, 0, 0.5), q = (0, 0.5, 0.5), q = (0.5, 0, 0) and q = (0.5, 0.5, 0) in the reciprocal axes of the cell that is given, where a distortion would double the primitive cell, the phonons are merely interpolated, so an instability there could be missed.", "A transition temperature of zero means that none was found down to 0.1 K.", "Our own script gets the gap at 0 K, which is Δ and not 2Δ, from the isotropic transition by Mitrović's fit, the coherence length from that gap, and the penetration depth from λ and the plasma energy, as means over directions for a crystal without defects."], "caution": "Some of these results are doubtful; see the notes after them.", "structure": {"cell": {"a": 6.893, "b": 3.577, "c": 8.32}, "sites": [["Zr", "4c", 0.0357, 0.25, 0.1687], ["Nb", "4c", 0.1383, 0.25, 0.5597], ["P", "4c", 0.2605, 0.25, 0.858]], "relaxed_in": "r²SCAN", "starting_structure": "a measured one from the Crystallography Open Database"}, "values": {"electron_phonon_coupling_lambda": 0.36, "lambda_by_the_element_that_moves": {"Zr": 0.15, "Nb": 0.13, "P": 0.08}, "three_lowest_branches_share_of_lambda_percent": 10, "most_strongly_coupled_share_of_the_zone_that_gives_half_of_lambda_percent": 40, "superconducting_temperature_K": 0.2, "superconducting_temperature_at_other_mu_star_K": {"0.10": 0.59, "0.16": 0}, "superconducting_temperature_anisotropic_K": 0.23, "superconducting_temperature_by_mcmillans_formula_K": 0.22, "superconducting_temperature_by_allen_and_dynes_formula_K": 0.23, "superconducting_gap_meV": 0.03, "london_penetration_depth_nm": 71, "coherence_length_nm": 2000, "sommerfeld_coefficient_with_phonon_enhancement_mJ_per_K2_per_mol_of_formula_units": 4.3, "states_of_both_spins_at_fermi_level_per_eV_per_atom": 0.45, "plasma_energy_eV": 3.3, "root_mean_square_fermi_speed_1e6_m_per_s": 0.4, "coupling_weighted_logarithmic_mean_phonon_energy_meV": 24, "coupling_weighted_root_mean_square_phonon_energy_meV": 27, "lambda_times_mean_square_phonon_energy_meV2": 270, "phonon_energy_below_which_half_of_lambda_lies_meV": 23, "highest_phonon_energy_meV": 48}, "ground_state": {"method": "r²SCAN", "program": "dft", "energy_above_hull_meV_per_atom": 0, "magnetic_order": "none"}, "notes_on_the_results": {"notes": ["The anisotropic transition temperature is from equations that let the gap vary over the Fermi surface, and follow the density of states away from the Fermi level. At a quarter of that temperature, the middle 90% of the states at the Fermi level have gaps of 0.026 to 0.043 meV, a spread of 49% of their mean. With a transition under 1 K, that spread is unsure, and isn't among the values."]}, "run_times": {"this_property": ["r²SCAN single point, 2 runs (12 atoms): 9 s (60 k-points) and 25 s (420 k-points) on 4 vCPUs (AMD EPYC).", "r²SCAN relaxation (12 atoms, 192 k-points, 3 steps): 9 s on 16 vCPUs (AMD EPYC).", "r²SCAN DFPT electron–phonon coupling with its ground state, Boltzmann resistivity and Eliashberg equations (12 atoms, 216 k-points, 8-point q-mesh, 4,096-point fine k- and q-mesh): 64 min on 60 vCPUs (Intel Xeon).", "Together these used 64 vCPU-hours."]}}